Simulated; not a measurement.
{"formula": "Sm2CuO4", "space_group": "I4/mmm", "property": "magnetic ordering temperature, exchange couplings and magnons", "method": {"name": "r²SCAN linear response, with a classical Monte Carlo", "program": "Our DFT code and UppASD 6.0.2"}, "notes": ["The spins are turned slightly, with all the electrons free to relax, and the energy is mapped on E = −Σ J e·e over pairs of unit vectors, so a positive J favours parallel spins.", "The response leaves out the U with which the crystal was relaxed.", "The Curie–Weiss temperature is much rougher than an ordering temperature, and can have the wrong sign where couplings compete.", "A coupling's neighbours are the number of such pairs that an atom of its first site has, on average.", "With the same couplings, quantum spins S would have mean-field and Curie–Weiss temperatures (S + 1)/S times as large as these classical ones.", "The remaining notes are on the crystal's structure and ground state.", "Sm is calculated as trivalent, with its 4f electrons held in the core, so their moment and levels are left out. Its PAW file is pslibrary's, regenerated with an added f projector that was set by agreement with VASP.", "Sm's empty 4f level may really lie below the conduction band, and narrow the gap.", "In our tests on ten oxides and oxychlorides of divalent Cu, the gap in r²SCAN with a U missed measured ones by 0.4 eV on average, and was from 1.0 too narrow to 0.4 too wide.", "r²SCAN+U can choose the wrong magnetic order, or give one to a crystal that really has none."], "caution": "Some of these results are doubtful; see the notes after them.", "values": {"neel_temperature_without_4f_moments_K": 171, "mean_field_temperature_without_4f_moments_K": 382, "curie_weiss_temperature_without_4f_moments_K": -343, "model_keeps_the_order": true, "magnon_bandwidth_meV": 508, "fastest_magnon_speed_km_per_s": 150, "mean_spins_with_what_they_induce_μB": {"Cu": 0.61}, "chief_couplings": [{"pair": "Cu–Cu", "distance_Å": 3.91, "neighbours": 4, "spins": "opposed", "J_meV": -20.6}, {"pair": "Cu–Cu", "distance_Å": 5.53, "neighbours": 4, "spins": "parallel", "J_meV": 7.7}, {"pair": "Cu–Cu", "distance_Å": 7.83, "neighbours": 4, "spins": "parallel", "J_meV": -7.8}, {"pair": "Cu–Cu", "distance_Å": 8.75, "neighbours": 8, "spins": "opposed", "J_meV": -1.7}, {"pair": "Cu–Cu", "distance_Å": 11.07, "neighbours": 4, "spins": "parallel", "J_meV": 3.1}]}, "structure": {"cell": {"a": 3.914, "c": 11.982}, "sites": [["Sm", "4e", 0, 0, 0.3504], ["Cu", "2a", 0, 0, 0], ["O", "4c", 0, 0.5, 0], ["O", "4d", 0, 0.5, 0.25]], "relaxed_in": "r²SCAN+U (U = 3 eV on Cu)", "starting_structure": "a calculated one from the Materials Project"}, "measured": ["The measured magnetic order of its Cu atoms is antiferromagnetic, with non-collinear Cu moments, by elastic neutron scattering (quoted by Armitage et al., arXiv:0906.2931, 2009).", "The measured magnetic order of its Sm atoms is antiferromagnetic, with the Cu moments in a non-collinear pattern (quoted by Armitage et al., arXiv:0906.2931, 2009). The calculation holds the 4f electrons of Sm in the core, and so leaves out their moments.", "A real order can be non-collinear, or repeat over a longer distance than any of the few arrangements that are calculated."], "ground_state": {"method": "r²SCAN+U", "program": "our DFT code", "energy_above_hull_meV_per_atom": 0, "magnetic_order_without_4f_moments": "antiferromagnetic"}, "notes_on_the_results": {"notes": ["In this calculation it is an insulator, with a gap of 0.41 eV. That is judged on a k-mesh, between whose points so narrow a gap may close. The 4f spins of Sm are left out, since those electrons are held in the core. So these results are for the other spins alone. In the real crystal the 4f spins couple to those, which can change the order, its temperature and its magnons, most where the other spins' own couplings are weak.", "All of one atom's couplings add up to: Cu +98.9 meV. In such a sum each counts as positive where it favours this order. The model fades them out between 7 and 14 Å, and each sum is of the faded ones, though the chief couplings are given whole. In the model, parallel spins lie 94 meV per spin above this order, with the structure held.", "This order isn't quite stable in the model, but cooling it in UppASD finds nothing that is lower by a thousandth of its energy.", "In one direction its order has next to no stiffness, since its layers or chains are hardly coupled or since couplings cancel, and a lone layer or chain of such spins never quite orders. So the Monte Carlo's figure is only an estimate: the temperature at which the order spreads across the finite sample that was simulated, or across one of its layers. Whether and where the real crystal orders would depend on its anisotropy and on quantum fluctuations, which are left out.", "The magnons are from linear spin-wave theory without anisotropy. The long waves' speed in the slowest direction couldn't be settled. The highest magnons lie above this calculation's gap of about 0.41 eV, though the theory assumes that they lie far below the electrons' own excitations. So their bandwidth may be far too high.", "The response is on a k-mesh of 162 points, with a smearing of 0.05 eV.", "On Cu, r²SCAN's magnons are probably too high, as Sr₂CuO₂Cl₂'s are by nearly half."]}, "run_times": {"this_property": ["Our DFT code, r²SCAN single point (14 atoms, 96 k-points, spin-polarised, light settings): 24 s on 4 vCPUs (AMD EPYC).", "Our DFT code, r²SCAN single point with exchange couplings (14 atoms, 162 k-points, spin-polarised): 2.6 min on 16 vCPUs (Intel Xeon).", "UppASD, classical Heisenberg Monte Carlo temperature scan with the model's ground state and spin waves (2 spins and 118 couplings per cell, supercells of some thousands of spins): 2.1 min on 2 vCPUs (AMD EPYC).", "Together these used 47 vCPU-minutes."]}}